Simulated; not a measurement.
{"property": "capture of carriers at a defect's level", "host": "wurtzite ZnO", "formula": "ZnO", "space_group": "P6_3mc", "defect": "Ir on a site of Zn", "symbol": "Ir_Zn", "level": "(+2/+1)", "series": ["Capture at the levels of Ir_Zn in wurtzite ZnO", "Capture at the (+2/+1) level of Ir_Zn in wurtzite ZnO, alone and with a neighbouring defect", "Capture at the (+2/+1) level of defects on a site of Zn in wurtzite ZnO", "Capture at the (+2/+1) level of Ir on a cation's site, in several hosts"], "method": "Every value is calculated by DFT, and not measured, in our plane-wave PAW DFT code. Each is under its method's name: the screened hybrid HSE06; DD-r²SCAN, which is r²SCAN with a share of 1/ε∞ = 0.229 of unscreened exact exchange; the middle-range hybrid HISS; or plain r²SCAN, whose gap is too narrow. The cell has 140 sites, on r²SCAN's lattice, with one mean-value k-point and smooth cutoffs centred on 510 eV (HSE06 and HISS) and 570 eV (DD-r²SCAN and r²SCAN). Each charge's start came from a search of many sites, shapes and spins in r²SCAN and HSE06. HSE06 relaxed those starts. To find two states that a downhill path joins, one charge's structure is then given the other charge and relaxed. Each method relaxed both states at those spins, and followed each along the line through the minima, with closed shells kept unpolarised. Lower electronic states were searched for at both minima's structures, and not at the other points. The points take a looser SCF tolerance than the default, which moved a test's energy by under 0.2 meV. Where the carrier leaves its orbital on the defect, the difference of the two curves is extended as a straight line. Levels have Kumagai and Oba's correction (Phys. Rev. B 89, 195205), and count from that method's own band edges. The ions beyond the cell are added, as a second vibration that a point charge displaces, to the relaxation energies, Huang–Rhys factors, light, barriers and cross-sections. Cross-sections follow Alkauskas, Yan and Van de Walle (Phys. Rev. B 90, 075202), on each method's anharmonic curves. All take HSE06's electron–phonon coupling with the bands within 26 meV of the edge, uncorrected for the cell's charge, and a point charge's Sommerfeld factor at HSE06's harmonic mean mass. That analysis is by our own code. There is no spin–orbit coupling, dispersion term, vibrational entropy or narrowing of the gap by vibrations.", "lab_check": {"result": "This kind missed most of the marks that were set before it was compared with measurements. Only its levels passed. The figures are HSE06's, mostly for Si, Ge and GaN, and no gate oxide or silicon nitride was checked.", "levels": "Passed in HSE06 and DD-r²SCAN, and missed in the other two. 55 of 57 were found, and missed by 0.13 eV on average (10% of the gap), and by up to 0.67. DD-r²SCAN's missed by 0.13, HISS's by 0.18 and r²SCAN's by 0.28. Differences within a host missed by 0.14 eV, which is 90% of their mean size, though those over 0.2 eV had the right sign in 93% of pairs. The only three in oxides (Ga₂O₃ and ZnO) were all about 0.4 eV too shallow (34 to 71% of their depth). HSE06's gaps of GaN and AlN are 8% too narrow, and the other hybrids' 5 to 16% too wide. Oxides' gaps may be further off.", "relaxation_energies": "Missed. 20 were too large by 0.17 eV on average (53% of the measured mean), as an offset and not a factor, and the other hybrids' were larger still. In GaN about 0.07 eV of that comes from how the measured ones are defined. Changes within a host were good to 28%, and those over 0.1 eV had the right sign in 96% of pairs. Ten phonon energies were 37% too low, largely as they leave out the ions beyond the cell.", "light": "Missed. All 16 energies were too low, by 0.45 eV on average (17%; DD-r²SCAN's missed by 12% and HISS's by 11%) and by up to 1.3 in ZnO, though changes over 0.2 eV within a host all had the right sign. Ten widths in GaN were within 11% on average, but their order was unreliable.", "cross_sections": "Missed badly. 30 of 44 got a value. The 16 that release under three times their relaxation energy were off by a median factor of 10, and by up to 10⁵. The other 14 were off by a median factor of about 6,000, and by up to 10¹⁰ or more, nearly all too low, as were all 7 at attractive centres.", "barriers": "Missed. The cross-sections' own had a value for only 11, which missed by 0.02 eV on average, or as much as their size. Of the 16 classical barriers on the curves, 8 were under 0.1 eV, and the rest were 0.12 to 2.3 eV. So a high barrier or a small cross-section here doesn't show that the real capture is slow."}, "known_error": "A random sample, of 69 levels of 25 defects, was repeated in HSE06 in a cell about twice as large, at one k-point. In gaps over 2 eV the levels moved by 0.3% of the gap on average, the relaxation energies by 1.5% of their mean and the barriers by 5% of theirs. In narrower gaps those were 1.3%, 7% and 27%, the last mostly in a few cases. Cross-sections typically moved under twofold, but at worst by over 10⁵ (in Ge). By the later, fuller set of those repeats, about one in nine distances between the minima, and one in seven Huang–Rhys factors, moved by 10% or more. Searching 26 crossings in all coordinates changed their barriers by about 20% of their mean, and lowered 5 by over 0.1 eV. In a small cell, VASP's HSE06 repeated 172 sums of the two relaxation energies to 0.3% of their mean in the wider gaps, and to 0.5% in the narrower. In one more it ended in another electronic state, and was 55% higher. A barrier that rests on an extended curve is rough. Searching 47 defects again, with three times the random moves, found a state that was over 0.1 eV lower at 5 of their 154 stable charges (3%), all in oxides.", "definitions": "Q is the mass-weighted distance along the straight line from the higher charge's minimum (x = 0) to the lower's (x = 1). A charge's relaxation energy is its energy at the other's structure above its own minimum. Its phonon energy is from the cell's curvature along Q about that minimum, and its Huang–Rhys factor counts the phonons in its relaxation. A barrier on the curves is the least classical energy at which the two states meet, with the carrier at its band's edge. Tunnelling or a crossing off the line can make a real activation energy far lower, and a repulsive centre's field adds to it. Marcus's is (released − λ)²/4λ, for the mean relaxation energy λ, where the two are within twofold. A capture is inverted if it releases more than the final charge's relaxation energy. Light's energies are vertical ones, between the level and that band's edge. They're given where they lie in the gap and both charges keep the carrier on the defect, and don't show that it glows. A width is at half height, for a Gaussian. It takes one vibration along the line for all those in the cell, and so is narrower than they would give wherever soft and stiff ones both take part. A cross-section is for direct capture by many phonons alone, into one final structure, and is the coefficient over √(3kT/m), with the density-of-states mass. It leaves out capture through excited or hydrogen-like states, other vibrations, Auger capture and light, so a real one can be far larger. The carrier is taken to be in its band, though many oxides trap holes by themselves. A host's atom between the sites, with an empty site beside it, has sometimes just swung aside by about 1 Å, with its bonds whole. A small v is a vacancy.", "notes_with_values_in_HSE06_unless_they_name_another_method": ["Some of these results are doubtful; see the notes after them."], "band_gap_eV": {"HSE06": 2.54, "DD-r²SCAN": 3.35, "HISS": 3.46, "r²SCAN": 1.26}, "level_above_valence_band_eV": {"HSE06": 1.51, "DD-r²SCAN": 1.8, "HISS": 1.82, "r²SCAN": 0.72}, "distance_between_the_minima_u½Å": {"HSE06": 3.03, "DD-r²SCAN": 3.12, "HISS": 2.95, "r²SCAN": 3.64}, "longest_move_of_an_atom_Å": {"HSE06": 0.21, "DD-r²SCAN": 0.2, "HISS": 0.23, "r²SCAN": 0.21}, "part_of_each_relaxation_energy_from_ions_beyond_the_cell_eV": 0.21, "states": [{"charge": 2, "net_spin_μB": 1, "structure_in_HSE06": "One Ir lies 0.36 Å from a 4-fold site of Zn, with 5 O at 1.92 to 2.07 Å. Of the host's other atoms, these have drawn apart: O–Zn from 1.98 to 3.26 Å.", "relaxation_energy_eV": {"HSE06": 1.04, "DD-r²SCAN": 1.09, "HISS": 1.14, "r²SCAN": 0.89}, "phonon_energy_meV": {"HSE06": 30, "DD-r²SCAN": 31, "HISS": 31, "r²SCAN": 24}, "Huang_Rhys_factor": {"HSE06": 31.0, "DD-r²SCAN": 32.0, "HISS": 33.0, "r²SCAN": 32.0}}, {"charge": 1, "net_spin_μB": 2, "structure_in_HSE06": "One Ir lies 0.35 Å from a 4-fold site of Zn, with 5 O at 2.01 to 2.15 Å. Of the host's other atoms, these have drawn apart: O–Zn from 1.98 to 3.22 Å.", "relaxation_is_a_rough_one_from_an_extended_curve_in": "r²SCAN", "relaxation_energy_eV": {"HSE06": 1.08, "DD-r²SCAN": 1.13, "HISS": 1.2, "r²SCAN": 0.91}, "phonon_energy_meV": {"HSE06": 28, "DD-r²SCAN": 28, "HISS": 31, "r²SCAN": 22}, "Huang_Rhys_factor": {"HSE06": 34.0, "DD-r²SCAN": 36.0, "HISS": 35.0, "r²SCAN": 35.0}}], "electron_capture": {"reaction": "Ir_Zn(+2) + e⁻ → Ir_Zn(+1)", "centre": "attractive", "energy_released_eV": {"HSE06": 1.03, "DD-r²SCAN": 1.55, "HISS": 1.64, "r²SCAN": 0.54}, "barrier_rests_on_an_extended_curve_in": "DD-r²SCAN and r²SCAN", "barrier_on_the_curves_eV": {"HSE06": 0.0, "DD-r²SCAN": 0.05, "HISS": 0.04, "r²SCAN": 0.04}, "Marcus's_barrier_eV": {"HSE06": 0.0, "DD-r²SCAN": 0.04, "HISS": 0.05, "r²SCAN": 0.04}, "emitted_light_eV": {"DD-r²SCAN": 0.42, "HISS": 0.44}, "absorbed_light_that_frees_the_carrier_eV": {"HSE06": 2.07, "DD-r²SCAN": 2.64, "HISS": 2.79}, "direct_multiphonon_cross_section_at_300_K_cm²": {"HSE06": 1.3e-13, "DD-r²SCAN": 4.3e-14, "HISS": 4.1e-14, "r²SCAN": 3.6e-14}, "its_range_among_the_hybrids_in_decades": 0.5, "in_HSE06": {"coupling_eV_per_u½Å": 0.028, "coupling_taken_at": "Ir_Zn(+1)", "Sommerfeld_factor_at_300_K": 18.0, "coefficient_at_300_K_cm³_per_s": 3.2e-06, "cross_section_cm²": {"150 K": 3.2e-13, "450 K": 7.7e-14}, "its_activation_energy_near_300_K_eV": -0.03}}, "hole_capture": {"reaction": "Ir_Zn(+1) + h⁺ → Ir_Zn(+2)", "centre": "repulsive", "energy_released_eV": {"HSE06": 1.51, "DD-r²SCAN": 1.8, "HISS": 1.82, "r²SCAN": 0.72}, "barrier_rests_on_an_extended_curve_in": "DD-r²SCAN and HISS", "barrier_on_the_curves_eV": {"HSE06": 0.07, "HISS": 0.09, "r²SCAN": 0.01}, "Marcus's_barrier_eV": {"HSE06": 0.05, "DD-r²SCAN": 0.11, "HISS": 0.09, "r²SCAN": 0.01}, "emitted_light_eV": {"HSE06": 0.47, "DD-r²SCAN": 0.71, "HISS": 0.67}, "its_width_at_0_K_eV": {"DD-r²SCAN": 0.43}, "absorbed_light_that_frees_the_carrier_eV": {"DD-r²SCAN": 2.93, "HISS": 3.02}, "doubts_on_the_cross_section": "With the coupling at Ir_Zn(+1) instead, HSE06 gives 2.1e-19 cm².", "direct_multiphonon_cross_section_at_300_K_cm²": {"HSE06": 3.9e-18, "DD-r²SCAN": 5.5e-19, "HISS": 1.7e-18, "r²SCAN": 2.4e-17}, "its_range_among_the_hybrids_in_decades": 0.9, "in_HSE06": {"coupling_eV_per_u½Å": 0.024, "coupling_taken_at": "Ir_Zn(+2)", "Sommerfeld_factor_at_300_K": 0.0015, "coefficient_at_300_K_cm³_per_s": 3.4e-11, "cross_section_cm²": {"150 K": 2.9e-19, "450 K": 1.4e-17}, "its_activation_energy_near_300_K_eV": 0.09}}, "agreement_between_methods": {"the_level_lies": {"in the gap's upper half": "HSE06, DD-r²SCAN, HISS and r²SCAN"}, "the_lower_barrier_on_the_curves_is": {"the electron's": "HSE06, DD-r²SCAN and HISS", "neither, within 0.05 eV or both too high": "r²SCAN"}, "the_electron's_capture_is": {"not inverted": "HSE06 and r²SCAN", "inverted": "DD-r²SCAN and HISS"}, "the_hole's_capture_is": {"inverted": "HSE06, DD-r²SCAN and HISS", "not inverted": "r²SCAN"}, "range_of_λ_among_the_hybrids_as_percent_of_its_mean": 10}, "atoms_in_HSE06": {"orbital_that_takes_the_carrier": "By Löwdin's projections at x = 0.5 and one k-point, which can make like atoms differ, it has 57% on Ir1 (mostly d), 19% on O2 (mostly p), 10% on O3 (mostly p) and 7% on O1 (mostly p), and 1% on the half of the atoms that is furthest from the defect.", "bonds_and_near_distances_that_change_most_Å_from_+2_to_+1": ["O2–Ir1 1.934 → 2.150", "Zn3–O2 2.095 → 1.959", "O3–Zn2 2.097 → 1.995", "Zn1–O2 2.093 → 1.992", "O1–Ir1 1.923 → 2.013", "O3–Ir1 1.938 → 2.011"], "columns": "atom | place at x = 0, in Å from the defect's middle | move to x = 1, in Å | moments at x = 0 and 1, in μB | Bader charges likewise", "nearest_atoms": ["Ir1 | 0.00 0.00 0.00 | 0.02 0.13 0.02 | 0.64 1.41 | 1.70 1.38", "O1 | 1.65 -0.97 -0.21 | -0.02 -0.08 -0.02 | 0.08 0.13 | -1.16 -1.20", "O2 | -1.77 -0.76 -0.20 | -0.06 -0.18 -0.03 | 0.10 0.18 | -1.11 -1.22", "O3 | -0.24 1.91 -0.19 | 0.05 0.20 -0.03 | 0.10 0.13 | -1.12 -1.20", "O4 | -0.04 0.02 -2.06 | -0.01 0.07 -0.01 | -0.01 -0.01 | -1.20 -1.23", "O5 | -0.06 0.03 2.07 | 0.00 0.05 0.04 | 0.01 0.01 | -1.20 -1.22", "Zn1 | -1.79 -0.90 -2.28 | 0.02 -0.01 0.07 | 0.00 0.00 | 1.31 1.31", "Zn2 | 1.52 2.88 0.38 | 0.01 0.02 0.00 | 0.00 0.02 | 1.31 1.31", "Zn3 | -1.73 -2.78 0.38 | 0.00 -0.03 -0.01 | 0.00 0.01 | 1.31 1.31"]}, "curves_in_HSE06": {"columns": "x | Q in u½Å | the cell's energy in eV above its own minimum, of Ir_Zn(+2) | of Ir_Zn(+1). Brackets mark a point that the curve leaves out, as one charge's electrons are changing their state there or before it, and a dash one that wasn't obtained.", "points": ["-1.51 | -4.57 | 2.598 | –", "-1.12 | -3.40 | 1.407 | –", "-0.75 | -2.28 | 0.614 | –", "-0.39 | -1.17 | 0.156 | (1.271)", "0.00 | 0.00 | 0.000 | 0.867", "0.25 | 0.76 | 0.060 | 0.493", "0.50 | 1.52 | 0.229 | 0.220", "0.75 | 2.27 | 0.492 | 0.055", "1.00 | 3.03 | 0.830 | 0.000", "1.40 | 4.24 | 1.494 | 0.136", "1.84 | 5.58 | (2.426) | 0.590", "2.30 | 6.99 | – | 1.387", "2.81 | 8.52 | – | 2.589"]}, "host_crystal": {"primitive_cell_Å": ["3.2354 0.0000 0.0000", "-1.6177 2.8020 0.0000", "0.0000 0.0000 5.2115"], "supercell_matrix": [[2, 4, -1], [1, -3, -1], [-4, -3, -1]], "nearest_image_Å": 12.4, "means_over_directions_in_r²SCAN": {"optical_permittivity": 4.36, "static_permittivity": 9.08, "mean_longitudinal_optical_phonon_meV": 70}, "masses_of_one_band_and_valley_in_HSE06": {"electron": {"density_of_states": 0.25, "harmonic_mean": 0.25}, "hole": {"density_of_states": 1.7, "harmonic_mean": 0.7}}}, "notes_on_the_results": {"notes_with_values_in_HSE06_unless_they_name_another_method": ["In HISS the carrier changes its orbital on the defect between the minima. The curves keep to one orbital, so barriers beyond that change are less sure."]}, "run_times": ["HSE06 relaxation and search for lower electronic states in our DFT code, 3 runs (140 atoms): 29 to 47 s each on one H100.", "HSE06 in our DFT code: both charges' relaxations, the points of both curves, and the searches for lower electronic states (140 atoms): 278 s on one H100.", "HSE06 relaxation of the perfect supercell, and band edges in the primitive cell, in our DFT code (140 atoms): 13 s on one H200.", "HSE06 electron–phonon couplings with the band edges in our DFT code (140 atoms): 138 s on one H100.", "DD-r²SCAN in our DFT code: both charges' relaxations, the points of both curves, and the searches for lower electronic states (140 atoms): 364 s on one H100.", "DD-r²SCAN relaxation of the perfect supercell, and band edges in the primitive cell, in our DFT code (140 atoms): 16 s on one H100.", "HISS in our DFT code: both charges' relaxations, the points of both curves, and the searches for lower electronic states (140 atoms): 328 s on one H100.", "HISS relaxation of the perfect supercell, and band edges in the primitive cell, in our DFT code (140 atoms): 26 s on one H200.", "r²SCAN in our DFT code: both charges' relaxations, the points of both curves, and the searches for lower electronic states (140 atoms): 1,419 s on 32 vCPUs (AMD EPYC 9755).", "r²SCAN relaxation of the perfect supercell, and band edges in the primitive cell, in our DFT code (140 atoms): 19 s on 32 vCPUs (AMD EPYC 9755)."]}